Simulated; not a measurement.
{"material": "amorphous Y₀.₉Ta₀.₁O₁.₆ on GaN", "family": "amorphous insulators on GaN and silicon carbide", "design": {"channel": "GaN", "host": "Y", "guest": "Ta", "share": 0.1, "nitrogen": 0}, "what": "one periodic stack of amorphous Y₀.₉Ta₀.₁O₁.₆ and GaN(0001), with two interfaces", "formula": "Ga120Ta4Y36H18N120O73", "method": "Quenched from the melt with the learned potential PET-MAD, and partly relaxed in r²SCAN with the channel's inner planes held. The barriers use this stack's line-up, HSE06 edges for the channel, and dielectric-dependent PBE0 edges for the vibrating glass. The channel is two mirrored halves, whose backs are capped with hydrogen and face each other across a gap.", "check_against_measurements": {"summary": "Barriers for holes were compared with 18 photoemission values from three groups, mostly of simple oxides on GaN. A change of insulator within one group's values was 0.63 eV off, against 1.03 eV for predicting no change, but among the metal oxides alone it was hardly better than predicting no change. Barriers for electrons failed the same check (1.6 eV off, no better than no change), and oxynitrides, the interface's own dipole and the other properties are unchecked.", "properties": {"barrier for holes": {"bar": "missed, with an error in a change of 0.63 eV, where 0.5 was allowed and predicting no change gives 1.03", "least_change_taken_as_resolved": "0.65 eV"}}, "failed": {"barrier for electrons": "an error in a change of 1.63 eV, against a bar of 0.50 and 1.60 for predicting no change"}}, "known_limit": "Against 12 measured cases on GaN and SiC, ten of this method's conduction edges were within about 0.8 eV, as often high as low. MgO's was about 3 eV too low, and that of an oxide of Al and Ti 1.5 eV too high. So a change in the barrier for electrons between insulators was no better than predicting none.", "caveats": ["By our own rule, a cell is partly crystallised if its cations' strongest Bragg peak is over half a perfect crystal's. Glassy ones have 0.15 to 0.4 of it, and some lie between.", "The hybrid's gaps of these glasses can miss those of real films by about 2 eV either way. Silica's is 9.9 eV against a measured 8.9 (Afanas'ev and Stesmans, 2000), and MgO's barriers on GaN are 2.3 eV for holes and 0.1 for electrons, against a measured 1.2 and 2.8 (Supardan and colleagues, 2019)."], "quench_ps": 13.8, "partly_crystallised": false, "strongest_bragg_peak_of_the_cations": 0.318, "barriers_ev": {"electrons": 1.66, "holes": 0.918}, "r2scan_gap_at_one_k_point_ev": 2.246, "largest_force_left_ev_angstrom": 0.061, "structure_from_learned_potential": {"lattice_angstrom": [[9.567, 5.524, 0.0], [-9.567, 5.524, 0.0], [0.0, 0.0, 48.071]], "sites_fractional": [["Ga", 0.9971, 0.5034, 0.5843], ["Ga", 0.1705, 0.8368, 0.5814], ["Ga", 0.0002, 0.0042, 0.5839], ["Ga", 0.1666, 0.3362, 0.5845], ["Ga", 0.3334, 0.6694, 0.5842], ["Ga", 0.3347, 0.1693, 0.5827], ["Ga", 0.4991, 0.5065, 0.5849], ["Ga", 0.6678, 0.8363, 0.5765], ["Ga", 0.5035, 0.0055, 0.5854], ["Ga", 0.6654, 0.3344, 0.5819], ["Ga", 0.8341, 0.6667, 0.5826], ["Ga", 0.8303, 0.1691, 0.5856], ["N", 0.1676, 0.6677, 0.5698], ["N", 0.3386, 0.0056, 0.5699], ["N", 0.1667, 0.1705, 0.5707], ["N", 0.3316, 0.5012, 0.5709], ["N", 0.5003, 0.8367, 0.5704], ["N", 0.4984, 0.3394, 0.5703], ["N", 0.6672, 0.6688, 0.5697], ["N", 0.8342, 0.0043, 0.5701], ["N", 0.667, 0.1682, 0.5699], ["N", 0.832, 0.5012, 0.5692], ["N", 0.9998, 0.8366, 0.5702], ["N", 0.9996, 0.3338, 0.5717], ["Ga", 0.1664, 0.6661, 0.5296], ["Ga", 0.3347, 0.0011, 0.5295], ["Ga", 0.1669, 0.1677, 0.5298], ["Ga", 0.333, 0.4998, 0.53], ["Ga", 0.498, 0.8339, 0.5292], ["Ga", 0.4998, 0.3342, 0.5297], ["Ga", 0.6666, 0.6651, 0.5287], ["Ga", 0.8353, 0.0026, 0.529], ["Ga", 0.6667, 0.1664, 0.5298], ["Ga", 0.8336, 0.4999, 0.5292], ["Ga", 0.9999, 0.8338, 0.5296], ["Ga", 0.0, 0.3334, 0.5305], ["N", 0.0, 0.5, 0.5163], ["N", 0.1667, 0.8333, 0.5163], ["N", 0.0, 0.0, 0.5163], ["N", 0.1667, 0.3333, 0.5163], ["N", 0.3333, 0.6667, 0.5163], ["N", 0.3333, 0.1667, 0.5163], ["N", 0.5, 0.5, 0.5163], ["N", 0.6667, 0.8333, 0.5163], ["N", 0.5, 0.0, 0.5163], ["N", 0.6667, 0.3333, 0.5163], ["N", 0.8333, 0.6667, 0.5163], ["N", 0.8333, 0.1667, 0.5163], ["Ga", 0.0, 0.5, 0.4756], ["Ga", 0.1667, 0.8333, 0.4756], ["Ga", 0.0, 0.0, 0.4756], ["Ga", 0.1667, 0.3333, 0.4756], ["Ga", 0.3333, 0.6667, 0.4756], ["Ga", 0.3333, 0.1667, 0.4756], ["Ga", 0.5, 0.5, 0.4756], ["Ga", 0.6667, 0.8333, 0.4756], ["Ga", 0.5, 0.0, 0.4756], ["Ga", 0.6667, 0.3333, 0.4756], ["Ga", 0.8333, 0.6667, 0.4756], ["Ga", 0.8333, 0.1667, 0.4756], ["N", 0.1667, 0.6667, 0.4623], ["N", 0.3333, 1.0, 0.4623], ["N", 0.1667, 0.1667, 0.4623], ["N", 0.3333, 0.5, 0.4623], ["N", 0.5, 0.8333, 0.4623], ["N", 0.5, 0.3333, 0.4623], ["N", 0.6667, 0.6667, 0.4623], ["N", 0.8333, 1.0, 0.4623], ["N", 0.6667, 0.1667, 0.4623], ["N", 0.8333, 0.5, 0.4623], ["N", 0.0, 0.8333, 0.4623], ["N", 1.0, 0.3333, 0.4623], ["Ga", 0.1667, 0.6667, 0.4216], ["Ga", 0.3333, 1.0, 0.4216], ["Ga", 0.1667, 0.1667, 0.4216], ["Ga", 0.3333, 0.5, 0.4216], ["Ga", 0.5, 0.8333, 0.4216], ["Ga", 0.5, 0.3333, 0.4216], ["Ga", 0.6667, 0.6667, 0.4216], ["Ga", 0.8333, 1.0, 0.4216], ["Ga", 0.6667, 0.1667, 0.4216], ["Ga", 0.8333, 0.5, 0.4216], ["Ga", 0.0, 0.8333, 0.4216], ["Ga", 1.0, 0.3333, 0.4216], ["N", 0.0, 0.5, 0.4083], ["N", 0.1667, 0.8333, 0.4083], ["N", 0.0, 0.0, 0.4083], ["N", 0.1667, 0.3333, 0.4083], ["N", 0.3333, 0.6667, 0.4083], ["N", 0.3333, 0.1667, 0.4083], ["N", 0.5, 0.5, 0.4083], ["N", 0.6667, 0.8333, 0.4083], ["N", 0.5, 0.0, 0.4083], ["N", 0.6667, 0.3333, 0.4083], ["N", 0.8333, 0.6667, 0.4083], ["N", 0.8333, 0.1667, 0.4083], ["Ga", 0.0, 0.5, 0.3676], ["Ga", 0.1667, 0.8333, 0.3676], ["Ga", 0.0, 0.0, 0.3676], ["Ga", 0.1667, 0.3333, 0.3676], ["Ga", 0.3333, 0.6667, 0.3676], ["Ga", 0.3333, 0.1667, 0.3676], ["Ga", 0.5, 0.5, 0.3676], ["Ga", 0.6667, 0.8333, 0.3676], ["Ga", 0.5, 0.0, 0.3676], ["Ga", 0.6667, 0.3333, 0.3676], ["Ga", 0.8333, 0.6667, 0.3676], ["Ga", 0.8333, 0.1667, 0.3676], ["N", 0.1667, 0.6667, 0.3542], ["N", 0.3333, 1.0, 0.3542], ["N", 0.1667, 0.1667, 0.3542], ["N", 0.3333, 0.5, 0.3542], ["N", 0.5, 0.8333, 0.3542], ["N", 0.5, 0.3333, 0.3542], ["N", 0.6667, 0.6667, 0.3542], ["N", 0.8333, 1.0, 0.3542], ["N", 0.6667, 0.1667, 0.3542], ["N", 0.8333, 0.5, 0.3542], ["N", 0.0, 0.8333, 0.3542], ["N", 1.0, 0.3333, 0.3542], ["H", 0.3333, 1.0, 0.333], ["H", 0.1667, 0.1667, 0.333], ["H", 0.3333, 0.5, 0.333], ["H", 0.5, 0.8333, 0.333], ["H", 0.6667, 0.6667, 0.333], ["H", 0.6667, 0.1667, 0.333], ["H", 0.8333, 0.5, 0.333], ["H", 0.0, 0.8333, 0.333], ["H", 1.0, 0.3333, 0.333], ["Ga", 0.0004, 0.4988, 0.0067], ["Ga", 0.1652, 0.8355, 0.9983], ["Ga", 0.0029, 0.005, 0.0002], ["Ga", 0.1655, 0.3331, 1.0], ["Ga", 0.3354, 0.6642, 0.9968], ["Ga", 0.3482, 0.1724, 0.0024], ["Ga", 0.4995, 0.4988, 0.0022], ["Ga", 0.6722, 0.8284, 0.9985], ["Ga", 0.4976, 0.9944, 0.9982], ["Ga", 0.6701, 0.3369, 0.0001], ["Ga", 0.8357, 0.6666, 0.0003], ["Ga", 0.8268, 0.1618, 0.997], ["N", 0.1691, 0.6683, 0.0118], ["N", 0.3338, 0.9957, 0.0136], ["N", 0.1735, 0.1696, 0.013], ["N", 0.3304, 0.5002, 0.0135], ["N", 0.5021, 0.8292, 0.0116], ["N", 0.508, 0.3386, 0.0156], ["N", 0.6686, 0.6648, 0.0141], ["N", 0.8343, 0.0011, 0.0128], ["N", 0.6635, 0.164, 0.0121], ["N", 0.8364, 0.5015, 0.0147], ["N", 0.0017, 0.8366, 0.0132], ["N", 0.9945, 0.3279, 0.013], ["Ga", 0.1694, 0.6692, 0.0539], ["Ga", 0.3339, 0.999, 0.0539], ["Ga", 0.1676, 0.1668, 0.0538], ["Ga", 0.3329, 0.5006, 0.0538], ["Ga", 0.5007, 0.8329, 0.0528], ["Ga", 0.5013, 0.3342, 0.0551], ["Ga", 0.6671, 0.6671, 0.0542], ["Ga", 0.8331, 1.0, 0.0534], ["Ga", 0.6661, 0.1659, 0.053], ["Ga", 0.8319, 0.5001, 0.0551], ["Ga", 0.0005, 0.834, 0.0537], ["Ga", 0.9987, 0.3303, 0.0543], ["N", 0.0, 0.5, 0.0673], ["N", 0.1667, 0.8333, 0.0673], ["N", 0.0, 0.0, 0.0673], ["N", 0.1667, 0.3333, 0.0673], ["N", 0.3333, 0.6667, 0.0673], ["N", 0.3333, 0.1667, 0.0673], ["N", 0.5, 0.5, 0.0673], ["N", 0.6667, 0.8333, 0.0673], ["N", 0.5, 0.0, 0.0673], ["N", 0.6667, 0.3333, 0.0673], ["N", 0.8333, 0.6667, 0.0673], ["N", 0.8333, 0.1667, 0.0673], ["Ga", 0.0, 0.5, 0.1081], ["Ga", 0.1667, 0.8333, 0.1081], ["Ga", 0.0, 0.0, 0.1081], ["Ga", 0.1667, 0.3333, 0.1081], ["Ga", 0.3333, 0.6667, 0.1081], ["Ga", 0.3333, 0.1667, 0.1081], ["Ga", 0.5, 0.5, 0.1081], ["Ga", 0.6667, 0.8333, 0.1081], ["Ga", 0.5, 0.0, 0.1081], ["Ga", 0.6667, 0.3333, 0.1081], ["Ga", 0.8333, 0.6667, 0.1081], ["Ga", 0.8333, 0.1667, 0.1081], ["N", 0.1667, 0.6667, 0.1214], ["N", 0.3333, 1.0, 0.1214], ["N", 0.1667, 0.1667, 0.1214], ["N", 0.3333, 0.5, 0.1214], ["N", 0.5, 0.8333, 0.1214], ["N", 0.5, 0.3333, 0.1214], ["N", 0.6667, 0.6667, 0.1214], ["N", 0.8333, 1.0, 0.1214], ["N", 0.6667, 0.1667, 0.1214], ["N", 0.8333, 0.5, 0.1214], ["N", 0.0, 0.8333, 0.1214], ["N", 1.0, 0.3333, 0.1214], ["Ga", 0.1667, 0.6667, 0.1621], ["Ga", 0.3333, 1.0, 0.1621], ["Ga", 0.1667, 0.1667, 0.1621], ["Ga", 0.3333, 0.5, 0.1621], ["Ga", 0.5, 0.8333, 0.1621], ["Ga", 0.5, 0.3333, 0.1621], ["Ga", 0.6667, 0.6667, 0.1621], ["Ga", 0.8333, 1.0, 0.1621], ["Ga", 0.6667, 0.1667, 0.1621], ["Ga", 0.8333, 0.5, 0.1621], ["Ga", 0.0, 0.8333, 0.1621], ["Ga", 1.0, 0.3333, 0.1621], ["N", 0.0, 0.5, 0.1754], ["N", 0.1667, 0.8333, 0.1754], ["N", 0.0, 0.0, 0.1754], ["N", 0.1667, 0.3333, 0.1754], ["N", 0.3333, 0.6667, 0.1754], ["N", 0.3333, 0.1667, 0.1754], ["N", 0.5, 0.5, 0.1754], ["N", 0.6667, 0.8333, 0.1754], ["N", 0.5, 0.0, 0.1754], ["N", 0.6667, 0.3333, 0.1754], ["N", 0.8333, 0.6667, 0.1754], ["N", 0.8333, 0.1667, 0.1754], ["Ga", 0.0, 0.5, 0.2161], ["Ga", 0.1667, 0.8333, 0.2161], ["Ga", 0.0, 0.0, 0.2161], ["Ga", 0.1667, 0.3333, 0.2161], ["Ga", 0.3333, 0.6667, 0.2161], ["Ga", 0.3333, 0.1667, 0.2161], ["Ga", 0.5, 0.5, 0.2161], ["Ga", 0.6667, 0.8333, 0.2161], ["Ga", 0.5, 0.0, 0.2161], ["Ga", 0.6667, 0.3333, 0.2161], ["Ga", 0.8333, 0.6667, 0.2161], ["Ga", 0.8333, 0.1667, 0.2161], ["N", 0.1667, 0.6667, 0.2294], ["N", 0.3333, 1.0, 0.2294], ["N", 0.1667, 0.1667, 0.2294], ["N", 0.3333, 0.5, 0.2294], ["N", 0.5, 0.8333, 0.2294], ["N", 0.5, 0.3333, 0.2294], ["N", 0.6667, 0.6667, 0.2294], ["N", 0.8333, 1.0, 0.2294], ["N", 0.6667, 0.1667, 0.2294], ["N", 0.8333, 0.5, 0.2294], ["N", 0.0, 0.8333, 0.2294], ["N", 1.0, 0.3333, 0.2294], ["H", 0.3333, 1.0, 0.2506], ["H", 0.1667, 0.1667, 0.2506], ["H", 0.3333, 0.5, 0.2506], ["H", 0.5, 0.8333, 0.2506], ["H", 0.6667, 0.6667, 0.2506], ["H", 0.6667, 0.1667, 0.2506], ["H", 0.8333, 0.5, 0.2506], ["H", 0.0, 0.8333, 0.2506], ["H", 1.0, 0.3333, 0.2506], ["O", 0.0097, 0.5665, 0.7394], ["Y", 0.7331, 0.1294, 0.8011], ["Y", 0.3321, 0.4733, 0.9374], ["O", 0.3687, 0.4732, 0.8541], ["Y", 0.6563, 0.5138, 0.9381], ["O", 0.8346, 0.9849, 0.909], ["O", 0.4853, 0.4886, 0.9645], ["Y", 0.3672, 0.7775, 0.7938], ["O", 0.3435, 0.6739, 0.622], ["O", 0.1245, 0.829, 0.6737], ["O", 0.7719, 0.6655, 0.9055], ["O", 0.3355, 0.7251, 0.673], ["Ta", 0.0046, 0.0656, 0.8153], ["Y", 0.664, 0.4901, 0.6436], ["Y", 0.5342, 0.4245, 0.8713], ["O", 0.4074, 0.5961, 0.7162], ["O", 0.9689, 0.276, 0.7403], ["Y", 0.8686, 0.7764, 0.8701], ["O", 0.6506, 0.0827, 0.8427], ["O", 0.1819, 0.344, 0.6269], ["O", 0.1518, 0.147, 0.8443], ["O", 0.1453, 0.339, 0.9623], ["Y", 0.6965, 0.6978, 0.8109], ["Y", 0.2205, 0.0625, 0.9433], ["O", 0.433, 0.2013, 0.8568], ["O", 0.8003, 0.1707, 0.6801], ["O", 0.9176, 0.877, 0.8231], ["Y", 0.0611, 0.4553, 0.7699], ["O", 0.3221, 0.1744, 0.6218], ["O", 0.3379, 0.16, 0.7305], ["O", 0.5142, 0.5389, 0.6227], ["Y", 0.4875, 0.0344, 0.8734], ["O", 0.6505, 0.2697, 0.7345], ["O", 0.8987, 0.0723, 0.7842], ["O", 0.0889, 0.5187, 0.8437], ["Y", 0.8718, 0.3462, 0.7094], ["O", 0.2808, 0.9286, 0.7867], ["O", 0.8119, 0.1445, 0.9587], ["O", 0.4852, 0.5513, 0.9046], ["O", 0.9407, 0.1834, 0.8335], ["Ta", 0.4098, 0.5332, 0.7523], ["O", 0.9903, 0.5074, 0.6215], ["O", 0.2075, 0.6819, 0.893], ["O", 0.8088, 0.1491, 0.623], ["O", 0.6689, 0.1245, 0.9031], ["O", 0.8365, 0.3583, 0.7926], ["Y", 0.6517, 0.9468, 0.9346], ["Y", 0.8106, 0.1046, 0.8743], ["O", 0.099, 0.65, 0.7963], ["Y", 0.8693, 0.0542, 0.6546], ["O", 0.4936, 0.9748, 0.9592], ["Y", 0.4796, 0.6932, 0.8722], ["Y", 0.003, 0.8347, 0.6405], ["O", 0.5097, 0.2166, 0.7896], ["O", 0.3251, 0.6553, 0.958], ["O", 0.4175, 0.3794, 0.6688], ["Y", 0.9029, 0.5424, 0.8213], ["Y", 0.8867, 0.8336, 0.9363], ["O", 0.4366, 0.0986, 0.6769], ["Y", 0.6721, 0.4023, 0.7693], ["Ta", 0.2615, 0.2528, 0.6479], ["O", 0.1703, 0.8522, 0.9599], ["Y", 0.6521, 0.185, 0.6514], ["O", 0.9956, 0.0113, 0.6219], ["Y", 0.2236, 0.0834, 0.8811], ["Y", 0.19, 0.9859, 0.706], ["O", 0.5787, 0.3439, 0.9083], ["Y", 0.1462, 0.5249, 0.6468], ["Y", 0.3047, 0.8101, 0.9319], ["O", 0.8438, 0.6616, 0.9629], ["O", 0.1268, 0.1203, 0.6719], ["Y", 0.495, 0.6824, 0.6546], ["O", 0.5126, 0.6527, 0.7837], ["O", 0.8289, 0.6612, 0.621], ["O", 0.8229, 0.6246, 0.786], ["O", 0.0453, 0.9141, 0.9011], ["O", 0.7033, 0.3849, 0.6779], ["O", 0.7077, 0.8364, 0.6563], ["Y", 0.5713, 0.19, 0.9367], ["O", 0.3613, 0.7522, 0.8401], ["O", 0.2651, 0.9243, 0.8522], ["Y", 0.3314, 0.8992, 0.652], ["O", 0.4, 0.1833, 0.9657], ["O", 0.0036, 0.2785, 0.8911], ["O", 0.681, 0.792, 0.8518], ["O", 0.256, 0.8597, 0.7311], ["Y", 0.2301, 0.657, 0.7144], ["Y", 0.0671, 0.7732, 0.7633], ["O", 0.6494, 0.3279, 0.6197], ["O", 0.1759, 0.8504, 0.6189], ["O", 0.6956, 0.3642, 0.9629], ["O", 0.5072, 0.0053, 0.6233], ["O", 0.5333, 0.4602, 0.744], ["O", 0.2178, 0.2246, 0.9146], ["O", 0.282, 0.6263, 0.7594], ["O", 0.5527, 0.9689, 0.7786], ["O", 0.1544, 0.1091, 0.7908], ["O", 0.3541, 0.0288, 0.9117], ["Ta", 0.1819, 0.7134, 0.8568], ["O", 0.7118, 0.5531, 0.8406], ["Y", 0.4402, 0.057, 0.7545], ["Y", 0.3269, 0.1013, 0.816], ["Y", 0.0703, 0.1494, 0.751], ["O", 0.2393, 0.3718, 0.7617], ["O", 0.0733, 0.4798, 0.6881], ["O", 0.0205, 0.0271, 0.9612], ["Y", 0.9999, 0.1894, 0.9326], ["Y", 0.1426, 0.3591, 0.8564], ["O", 0.0346, 0.9409, 0.7375], ["Y", 0.5108, 0.3042, 0.7056], ["O", 0.6994, 0.819, 0.9608], ["O", 0.0039, 0.7018, 0.8537], ["O", 0.4843, 0.8497, 0.9017]]}, "structure_after_r2scan": {"lattice_angstrom": [[9.567, 5.524, 0.0], [-9.567, 5.524, 0.0], [0.0, 0.0, 48.071]], "sites_fractional": [["Ga", 0.9969, 0.5017, 0.5845], ["Ga", 0.1696, 0.8347, 0.5817], ["Ga", 0.9995, 0.0021, 0.584], ["Ga", 0.1664, 0.3332, 0.585], ["Ga", 0.3321, 0.6676, 0.5843], ["Ga", 0.3342, 0.1667, 0.583], ["Ga", 0.4984, 0.5036, 0.5852], ["Ga", 0.6678, 0.8352, 0.5772], ["Ga", 0.5021, 0.0028, 0.5858], ["Ga", 0.6649, 0.3323, 0.5826], ["Ga", 0.8327, 0.6642, 0.5834], ["Ga", 0.8296, 0.1675, 0.5858], ["N", 0.1668, 0.6662, 0.5698], ["N", 0.3377, 0.0034, 0.57], ["N", 0.1668, 0.1687, 0.5709], ["N", 0.3311, 0.4992, 0.5712], ["N", 0.4998, 0.8348, 0.5705], ["N", 0.4982, 0.3371, 0.5706], ["N", 0.6664, 0.667, 0.5701], ["N", 0.8339, 0.0032, 0.5702], ["N", 0.6659, 0.1663, 0.5702], ["N", 0.8312, 0.4992, 0.5696], ["N", 0.9986, 0.8342, 0.5704], ["N", 0.9998, 0.3322, 0.5719], ["Ga", 0.1663, 0.666, 0.5297], ["Ga", 0.3347, 0.0009, 0.5297], ["Ga", 0.167, 0.1676, 0.53], ["Ga", 0.3328, 0.4995, 0.5303], ["Ga", 0.4981, 0.8339, 0.5294], ["Ga", 0.4999, 0.3341, 0.53], ["Ga", 0.6666, 0.6649, 0.5291], ["Ga", 0.8351, 0.0024, 0.5293], ["Ga", 0.6665, 0.1663, 0.5301], ["Ga", 0.8335, 0.4997, 0.5296], ["Ga", 0.9997, 0.8334, 0.5299], ["Ga", 0.0001, 0.3332, 0.5307], ["N", 0.0, 0.5, 0.5163], ["N", 0.1667, 0.8333, 0.5163], ["N", 0.0, 0.0, 0.5163], ["N", 0.1667, 0.3333, 0.5163], ["N", 0.3333, 0.6667, 0.5163], ["N", 0.3333, 0.1667, 0.5163], ["N", 0.5, 0.5, 0.5163], ["N", 0.6667, 0.8333, 0.5163], ["N", 0.5, 0.0, 0.5163], ["N", 0.6667, 0.3333, 0.5163], ["N", 0.8333, 0.6667, 0.5163], ["N", 0.8333, 0.1667, 0.5163], ["Ga", 0.0, 0.5, 0.4756], ["Ga", 0.1667, 0.8333, 0.4756], ["Ga", 0.0, 0.0, 0.4756], ["Ga", 0.1667, 0.3333, 0.4756], ["Ga", 0.3333, 0.6667, 0.4756], ["Ga", 0.3333, 0.1667, 0.4756], ["Ga", 0.5, 0.5, 0.4756], ["Ga", 0.6667, 0.8333, 0.4756], ["Ga", 0.5, 0.0, 0.4756], ["Ga", 0.6667, 0.3333, 0.4756], ["Ga", 0.8333, 0.6667, 0.4756], ["Ga", 0.8333, 0.1667, 0.4756], ["N", 0.1667, 0.6667, 0.4623], ["N", 0.3333, 1.0, 0.4623], ["N", 0.1667, 0.1667, 0.4623], ["N", 0.3333, 0.5, 0.4623], ["N", 0.5, 0.8333, 0.4623], ["N", 0.5, 0.3333, 0.4623], ["N", 0.6667, 0.6667, 0.4623], ["N", 0.8333, 1.0, 0.4623], ["N", 0.6667, 0.1667, 0.4623], ["N", 0.8333, 0.5, 0.4623], ["N", 0.0, 0.8333, 0.4623], ["N", 1.0, 0.3333, 0.4623], ["Ga", 0.1667, 0.6667, 0.4216], ["Ga", 0.3333, 1.0, 0.4216], ["Ga", 0.1667, 0.1667, 0.4216], ["Ga", 0.3333, 0.5, 0.4216], ["Ga", 0.5, 0.8333, 0.4216], ["Ga", 0.5, 0.3333, 0.4216], ["Ga", 0.6667, 0.6667, 0.4216], ["Ga", 0.8333, 1.0, 0.4216], ["Ga", 0.6667, 0.1667, 0.4216], ["Ga", 0.8333, 0.5, 0.4216], ["Ga", 0.0, 0.8333, 0.4216], ["Ga", 1.0, 0.3333, 0.4216], ["N", 0.0, 0.5, 0.4083], ["N", 0.1667, 0.8333, 0.4083], ["N", 0.0, 0.0, 0.4083], ["N", 0.1667, 0.3333, 0.4083], ["N", 0.3333, 0.6667, 0.4083], ["N", 0.3333, 0.1667, 0.4083], ["N", 0.5, 0.5, 0.4083], ["N", 0.6667, 0.8333, 0.4083], ["N", 0.5, 0.0, 0.4083], ["N", 0.6667, 0.3333, 0.4083], ["N", 0.8333, 0.6667, 0.4083], ["N", 0.8333, 0.1667, 0.4083], ["Ga", 0.0, 0.5, 0.3676], ["Ga", 0.1667, 0.8333, 0.3676], ["Ga", 0.0, 0.0, 0.3676], ["Ga", 0.1667, 0.3333, 0.3676], ["Ga", 0.3333, 0.6667, 0.3676], ["Ga", 0.3333, 0.1667, 0.3676], ["Ga", 0.5, 0.5, 0.3676], ["Ga", 0.6667, 0.8333, 0.3676], ["Ga", 0.5, 0.0, 0.3676], ["Ga", 0.6667, 0.3333, 0.3676], ["Ga", 0.8333, 0.6667, 0.3676], ["Ga", 0.8333, 0.1667, 0.3676], ["N", 0.1667, 0.6667, 0.3542], ["N", 0.3333, 1.0, 0.3542], ["N", 0.1667, 0.1667, 0.3542], ["N", 0.3333, 0.5, 0.3542], ["N", 0.5, 0.8333, 0.3542], ["N", 0.5, 0.3333, 0.3542], ["N", 0.6667, 0.6667, 0.3542], ["N", 0.8333, 1.0, 0.3542], ["N", 0.6667, 0.1667, 0.3542], ["N", 0.8333, 0.5, 0.3542], ["N", 0.0, 0.8333, 0.3542], ["N", 1.0, 0.3333, 0.3542], ["H", 0.3333, 1.0, 0.333], ["H", 0.1667, 0.1667, 0.333], ["H", 0.3333, 0.5, 0.333], ["H", 0.5, 0.8333, 0.333], ["H", 0.6667, 0.6667, 0.333], ["H", 0.6667, 0.1667, 0.333], ["H", 0.8333, 0.5, 0.333], ["H", 0.0, 0.8333, 0.333], ["H", 1.0, 0.3333, 0.333], ["Ga", 0.9993, 0.4976, 0.0064], ["Ga", 0.1642, 0.8345, 0.9992], ["Ga", 0.0019, 0.0045, 0.0008], ["Ga", 0.1639, 0.3325, 0.0001], ["Ga", 0.3345, 0.663, 0.9972], ["Ga", 0.3464, 0.1715, 0.0017], ["Ga", 0.4996, 0.4977, 0.0018], ["Ga", 0.6709, 0.8282, 0.9987], ["Ga", 0.4968, 0.9944, 0.9978], ["Ga", 0.6684, 0.3356, 0.9988], ["Ga", 0.8331, 0.6646, 0.0006], ["Ga", 0.8253, 0.1595, 0.9968], ["N", 0.1683, 0.667, 0.0121], ["N", 0.3337, 0.9959, 0.0135], ["N", 0.173, 0.1695, 0.0131], ["N", 0.3305, 0.4991, 0.0134], ["N", 0.5013, 0.8294, 0.0116], ["N", 0.5072, 0.337, 0.0151], ["N", 0.6671, 0.6644, 0.0142], ["N", 0.8332, 0.0001, 0.013], ["N", 0.663, 0.1637, 0.0117], ["N", 0.8345, 0.4993, 0.0143], ["N", 0.9998, 0.8352, 0.0133], ["N", 0.9928, 0.3266, 0.0131], ["Ga", 0.1691, 0.6687, 0.0539], ["Ga", 0.3342, 0.9994, 0.0537], ["Ga", 0.1678, 0.167, 0.0538], ["Ga", 0.3331, 0.5005, 0.0537], ["Ga", 0.5006, 0.8331, 0.0527], ["Ga", 0.5013, 0.3341, 0.0547], ["Ga", 0.6667, 0.667, 0.0541], ["Ga", 0.8327, 1.0, 0.0534], ["Ga", 0.6659, 0.166, 0.0527], ["Ga", 0.8315, 0.4997, 0.0547], ["Ga", 0.0001, 0.8338, 0.0538], ["Ga", 0.9983, 0.3301, 0.0542], ["N", 0.0, 0.5, 0.0673], ["N", 0.1667, 0.8333, 0.0673], ["N", 0.0, 0.0, 0.0673], ["N", 0.1667, 0.3333, 0.0673], ["N", 0.3333, 0.6667, 0.0673], ["N", 0.3333, 0.1667, 0.0673], ["N", 0.5, 0.5, 0.0673], ["N", 0.6667, 0.8333, 0.0673], ["N", 0.5, 0.0, 0.0673], ["N", 0.6667, 0.3333, 0.0673], ["N", 0.8333, 0.6667, 0.0673], ["N", 0.8333, 0.1667, 0.0673], ["Ga", 0.0, 0.5, 0.1081], ["Ga", 0.1667, 0.8333, 0.1081], ["Ga", 0.0, 0.0, 0.1081], ["Ga", 0.1667, 0.3333, 0.1081], ["Ga", 0.3333, 0.6667, 0.1081], ["Ga", 0.3333, 0.1667, 0.1081], ["Ga", 0.5, 0.5, 0.1081], ["Ga", 0.6667, 0.8333, 0.1081], ["Ga", 0.5, 0.0, 0.1081], ["Ga", 0.6667, 0.3333, 0.1081], ["Ga", 0.8333, 0.6667, 0.1081], ["Ga", 0.8333, 0.1667, 0.1081], ["N", 0.1667, 0.6667, 0.1214], ["N", 0.3333, 1.0, 0.1214], ["N", 0.1667, 0.1667, 0.1214], ["N", 0.3333, 0.5, 0.1214], ["N", 0.5, 0.8333, 0.1214], ["N", 0.5, 0.3333, 0.1214], ["N", 0.6667, 0.6667, 0.1214], ["N", 0.8333, 1.0, 0.1214], ["N", 0.6667, 0.1667, 0.1214], ["N", 0.8333, 0.5, 0.1214], ["N", 0.0, 0.8333, 0.1214], ["N", 1.0, 0.3333, 0.1214], ["Ga", 0.1667, 0.6667, 0.1621], ["Ga", 0.3333, 1.0, 0.1621], ["Ga", 0.1667, 0.1667, 0.1621], ["Ga", 0.3333, 0.5, 0.1621], ["Ga", 0.5, 0.8333, 0.1621], ["Ga", 0.5, 0.3333, 0.1621], ["Ga", 0.6667, 0.6667, 0.1621], ["Ga", 0.8333, 1.0, 0.1621], ["Ga", 0.6667, 0.1667, 0.1621], ["Ga", 0.8333, 0.5, 0.1621], ["Ga", 0.0, 0.8333, 0.1621], ["Ga", 1.0, 0.3333, 0.1621], ["N", 0.0, 0.5, 0.1754], ["N", 0.1667, 0.8333, 0.1754], ["N", 0.0, 0.0, 0.1754], ["N", 0.1667, 0.3333, 0.1754], ["N", 0.3333, 0.6667, 0.1754], ["N", 0.3333, 0.1667, 0.1754], ["N", 0.5, 0.5, 0.1754], ["N", 0.6667, 0.8333, 0.1754], ["N", 0.5, 0.0, 0.1754], ["N", 0.6667, 0.3333, 0.1754], ["N", 0.8333, 0.6667, 0.1754], ["N", 0.8333, 0.1667, 0.1754], ["Ga", 0.0, 0.5, 0.2161], ["Ga", 0.1667, 0.8333, 0.2161], ["Ga", 0.0, 0.0, 0.2161], ["Ga", 0.1667, 0.3333, 0.2161], ["Ga", 0.3333, 0.6667, 0.2161], ["Ga", 0.3333, 0.1667, 0.2161], ["Ga", 0.5, 0.5, 0.2161], ["Ga", 0.6667, 0.8333, 0.2161], ["Ga", 0.5, 0.0, 0.2161], ["Ga", 0.6667, 0.3333, 0.2161], ["Ga", 0.8333, 0.6667, 0.2161], ["Ga", 0.8333, 0.1667, 0.2161], ["N", 0.1667, 0.6667, 0.2294], ["N", 0.3333, 1.0, 0.2294], ["N", 0.1667, 0.1667, 0.2294], ["N", 0.3333, 0.5, 0.2294], ["N", 0.5, 0.8333, 0.2294], ["N", 0.5, 0.3333, 0.2294], ["N", 0.6667, 0.6667, 0.2294], ["N", 0.8333, 1.0, 0.2294], ["N", 0.6667, 0.1667, 0.2294], ["N", 0.8333, 0.5, 0.2294], ["N", 0.0, 0.8333, 0.2294], ["N", 1.0, 0.3333, 0.2294], ["H", 0.3333, 1.0, 0.2506], ["H", 0.1667, 0.1667, 0.2506], ["H", 0.3333, 0.5, 0.2506], ["H", 0.5, 0.8333, 0.2506], ["H", 0.6667, 0.6667, 0.2506], ["H", 0.6667, 0.1667, 0.2506], ["H", 0.8333, 0.5, 0.2506], ["H", 0.0, 0.8333, 0.2506], ["H", 1.0, 0.3333, 0.2506], ["O", 0.0094, 0.5475, 0.7393], ["Y", 0.7069, 0.1137, 0.8012], ["Y", 0.3304, 0.4659, 0.9377], ["O", 0.348, 0.4511, 0.8578], ["Y", 0.6529, 0.5123, 0.9351], ["O", 0.8182, 0.9696, 0.9046], ["O", 0.4869, 0.4857, 0.9642], ["Y", 0.3519, 0.7538, 0.7953], ["O", 0.3405, 0.6725, 0.6221], ["O", 0.1206, 0.8159, 0.6738], ["O", 0.7899, 0.6726, 0.9059], ["O", 0.3343, 0.7102, 0.6738], ["Ta", 0.9851, 0.0668, 0.8171], ["Y", 0.6624, 0.4827, 0.645], ["Y", 0.5404, 0.4244, 0.8655], ["O", 0.3964, 0.5655, 0.718], ["O", 0.9754, 0.2622, 0.7381], ["Y", 0.88, 0.8062, 0.8728], ["O", 0.6327, 0.0437, 0.8434], ["O", 0.1813, 0.3365, 0.6276], ["O", 0.1148, 0.1362, 0.849], ["O", 0.1391, 0.34, 0.9628], ["Y", 0.6931, 0.6702, 0.8089], ["Y", 0.2101, 0.0513, 0.9425], ["O", 0.4228, 0.1924, 0.8546], ["O", 0.7901, 0.1568, 0.6804], ["O", 0.8641, 0.8843, 0.8276], ["Y", 0.0524, 0.4298, 0.7697], ["O", 0.3224, 0.1684, 0.6218], ["O", 0.3376, 0.1418, 0.7327], ["O", 0.5123, 0.5311, 0.6232], ["Y", 0.4649, 0.0006, 0.8729], ["O", 0.6459, 0.2548, 0.7363], ["O", 0.8949, 0.0819, 0.7844], ["O", 0.0676, 0.5153, 0.8477], ["Y", 0.8687, 0.333, 0.7098], ["O", 0.2747, 0.9074, 0.7864], ["O", 0.8104, 0.1359, 0.9585], ["O", 0.4909, 0.5527, 0.9063], ["O", 0.9287, 0.1961, 0.8333], ["Ta", 0.3993, 0.5109, 0.7546], ["O", 0.9916, 0.5042, 0.6217], ["O", 0.1749, 0.6964, 0.8953], ["O", 0.8066, 0.1466, 0.6232], ["O", 0.6506, 0.1104, 0.9026], ["O", 0.8345, 0.3451, 0.7914], ["Y", 0.6436, 0.9409, 0.9335], ["Y", 0.8033, 0.1142, 0.8749], ["O", 0.1009, 0.6288, 0.7965], ["Y", 0.8675, 0.0508, 0.6543], ["O", 0.491, 0.974, 0.9588], ["Y", 0.4704, 0.6711, 0.8728], ["Y", 0.0024, 0.8308, 0.641], ["O", 0.5192, 0.1764, 0.7913], ["O", 0.3222, 0.6514, 0.9585], ["O", 0.4165, 0.3656, 0.6696], ["Y", 0.9004, 0.5273, 0.8198], ["Y", 0.8814, 0.8302, 0.9381], ["O", 0.4289, 0.0822, 0.678], ["Y", 0.6622, 0.3822, 0.7737], ["Ta", 0.261, 0.2433, 0.6484], ["O", 0.1651, 0.848, 0.9609], ["Y", 0.6447, 0.1754, 0.6521], ["O", 0.9941, 0.0072, 0.6219], ["Y", 0.2336, 0.1054, 0.8816], ["Y", 0.1922, 0.9722, 0.7064], ["O", 0.5777, 0.3452, 0.9044], ["Y", 0.1443, 0.5154, 0.647], ["Y", 0.2969, 0.803, 0.9332], ["O", 0.8343, 0.6557, 0.9633], ["O", 0.1273, 0.1074, 0.6721], ["Y", 0.4955, 0.6793, 0.6533], ["O", 0.503, 0.63, 0.786], ["O", 0.8259, 0.6564, 0.6217], ["O", 0.8452, 0.6329, 0.7844], ["O", 0.0529, 0.9337, 0.9041], ["O", 0.696, 0.3718, 0.6791], ["O", 0.7066, 0.8342, 0.6551], ["Y", 0.5574, 0.1871, 0.9344], ["O", 0.3425, 0.7444, 0.844], ["O", 0.2461, 0.9203, 0.8518], ["Y", 0.3265, 0.8841, 0.6523], ["O", 0.3907, 0.1781, 0.9649], ["O", 0.9943, 0.2806, 0.8933], ["O", 0.6487, 0.6749, 0.8538], ["O", 0.2572, 0.8415, 0.7303], ["Y", 0.2273, 0.6352, 0.715], ["Y", 0.0616, 0.7521, 0.7627], ["O", 0.6482, 0.3236, 0.6204], ["O", 0.174, 0.8459, 0.6192], ["O", 0.6868, 0.3581, 0.9614], ["O", 0.5021, 0.9975, 0.6236], ["O", 0.527, 0.4402, 0.7476], ["O", 0.2198, 0.2324, 0.9168], ["O", 0.2764, 0.6044, 0.7605], ["O", 0.5421, 0.9369, 0.7788], ["O", 0.1349, 0.0848, 0.7947], ["O", 0.3499, 0.0253, 0.9111], ["Ta", 0.1583, 0.712, 0.8582], ["O", 0.6662, 0.4675, 0.8234], ["Y", 0.4406, 0.0302, 0.7535], ["Y", 0.3191, 0.0808, 0.8145], ["Y", 0.0655, 0.13, 0.7523], ["O", 0.2324, 0.3487, 0.7653], ["O", 0.0685, 0.4646, 0.6876], ["O", 0.0174, 0.0261, 0.962], ["Y", 0.9993, 0.1879, 0.9333], ["Y", 0.1248, 0.3552, 0.8578], ["O", 0.0375, 0.9265, 0.7384], ["Y", 0.509, 0.2931, 0.7081], ["O", 0.697, 0.8211, 0.9609], ["O", 0.9786, 0.7009, 0.8511], ["O", 0.4686, 0.8309, 0.9019]]}, "definitions": "The barrier for holes is the channel's valence edge less the insulator's, and that for electrons is the insulator's conduction edge less the channel's. By our own rule, the glass's valence edge passes over one filled level for every 20 anions, which in oxides usually puts it 0.2 to 0.7 eV under the highest, and with nitrogen can put it further. Its conduction edge passes over up to as many empty levels that are spread over fewer than ten atoms.", "run_times": ["r²SCAN and HSE06 on the channel's crystal (4 atoms): 11 s on 16 vCPUs (Intel Xeon).", "melt, quench and vibrations of the glass with PET-MAD, 6 runs (99 atoms): 1,136 to 1,350 s each on 4 vCPUs (AMD EPYC, Intel Xeon).", "r²SCAN relaxation of the glass in the DFT code, 6 runs (99 atoms): 85 to 481 s each on 16 vCPUs (AMD EPYC, Intel Xeon).", "levels of the glass in the DFT code, once with HSE06 and twice with dielectric-dependent PBE0, 6 runs (99 atoms): 173 to 335 s each on 16 vCPUs (AMD EPYC).", "melt and quench of the insulator on the channel with PET-MAD, 10 runs (281 atoms): 1,402 to 5,610 s each on 16 vCPUs (AMD EPYC).", "r²SCAN relaxation of the stack in the DFT code, 10 runs (371 atoms): 332 to 709 s each on 16 vCPUs (AMD EPYC, Intel Xeon)."]}